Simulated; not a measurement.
{"formula": "ScMgPd4In2", "space_group": "R-3m", "property": "plasma frequency and Fermi velocity", "method": {"name": "r²SCAN", "program": "The DFT code and BoltzTraP2 26.3.1", "known_error": "In our tests on 28 metals, its plasma frequencies missed the measured ones by 13% in the median and were mostly too high, most of all in the magnets Fe and FeSn, at 1.7 and 2.6 times the measured."}, "notes": ["BoltzTraP2 interpolated the bands from 396 irreducible k-points. The sums over the Fermi surface are at 300 K, without spin–orbit coupling. The plasma frequency is Drude's, unscreened. All electrons are taken to have one mean free path λ, which isn't calculated. Correlations that make electrons heavier are left out."], "values": {"plasma_frequency_eV": 5.29, "rms_fermi_velocity_1e5_m_per_s": 7.61, "resistivity_times_mean_free_path_1e-16_ohm_m2": 13.8, "lowest_plasma_frequency_eV": 4.45, "highest_plasma_frequency_eV": 5.66, "resistivity_times_mean_free_path_along_best_axis_1e-16_ohm_m2": 12.2, "resistivity_times_mean_free_path_along_worst_axis_1e-16_ohm_m2": 18.9}, "structure": {"cell": {"a": 4.601, "c": 22.301}, "sites": [["Sc", "3a", 0, 0, 0], ["Mg", "3b", 0, 0, 0.5], ["Pd", "6c", 0, 0, 0.1239], ["Pd", "6c", 0, 0, 0.3754], ["In", "6c", 0, 0, 0.249]], "relaxed_in": "r²SCAN", "starting_structure": "a calculated one from the Alexandria database"}, "ground_state": {"method": "r²SCAN", "program": "dft", "energy_above_hull_meV_per_atom": 3, "magnetic_order": "none"}, "notes_on_the_results": {"notes": ["The plasma frequency is 5.66 eV in the ab plane and 4.45 along c, with a root mean square of 5.29. On their own k-mesh, these sums have 0.31 states per eV and atom at the Fermi level.", "The resistivity times λ is 12.2 × 10⁻¹⁶ Ω m² in the ab plane and 18.9 along c, with a harmonic mean of 13.8."]}, "run_times": {"this_property": ["r²SCAN single point with band energies (8 atoms, 392 k-points, bands at 58 k-points): 19 s on 4 vCPUs (AMD EPYC).", "r²SCAN single point with band energies, 4 runs (8 atoms, 392 k-points): from 9 s (bands at 168 k-points) to 16 s (bands at 396 k-points) on 16 vCPUs (AMD EPYC), summing to 51 s.", "BoltzTraP2, band interpolation and Boltzmann transport, 3 runs (8 atoms, 5 bands): from 7 s (58 irreducible k-points) to 13 s (396 irreducible k-points) on 4 vCPUs (AMD EPYC), summing to 28 s.", "Together these used 17 vCPU-minutes."]}}